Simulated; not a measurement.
{"material": "amorphous SiO₂/largely crystalline HfO₂ with an oxide layer of 75% Sm and 25% Zr", "family": "dipole layers between amorphous silica and largely crystalline hafnia", "design": {"dopant": "Zr", "codopant": "Sm", "share": 75}, "added_cations_1e14_per_cm2": {"Sm": 5.44, "Zr": 1.81}, "method": "Learned potentials made this structure. NEP89 quenched the two films, and PET-MAD relaxed them, and then, with every mass set to 25 u, melted the middle of the stack at 5000 K, held it at 3200 K for 4.5 ps, cooled it to 1400 K in 9 ps and then to 100 K, and relaxed it. r²SCAN in our DFT code at 500 eV (PAW, Γ point, dipole correction) then relaxed it for up to 12 steps, towards 0.12 eV/Å. Atoms tagged 0 stayed where the potentials put them, and those tagged 2 moved as one body. The undoped stacks' and crystalline oxides' values were calculated beforehand in our DFT code, with the same PAW files. A threshold shift is the vacuum step of a blank, which is the same stack with a layer of HfO₂, less this stack's. The learned potential is poor for open 4f shells, so it melted Y in place of Sm, and only the DFT relaxation tells the two apart. There Sm is trivalent, with its 4f electrons held in the core, so their levels are left out of the gap.", "check_against_measurements": "This method missed its check: for six elements, differences between mean shifts were 0.32 V off, where 0.25 was allowed and predicting no change gives 0.44. That supports a large change's direction, and not its size. The other quantities are unchecked. No measured shift was compared for Sm. No measured shift was compared for Zr.", "limits": "There is no silicon channel, gate metal or fixed charge, and the layer was put at the interface by hand. The potentials have no explicit long-range electrostatics. PET-MAD's energies favour large dipoles more than r²SCAN's do, so it probably exaggerates differences between layers. The slab's free faces can set its gap. The melt's height is fixed by an assumed volume for each oxide, which the added thickness mostly repeats.", "note": "This is one small glass. Its step scatters from glass to glass by 0.6 to 1.2 V, depending on the layer, so only the mean of many is a prediction. A state's shares are as our DFT code divides it among the atoms, and another division would give other shares.", "caution": "Some of these results are doubtful; see the notes after them.", "zero_of_the_shifts": "The blank only adds HfO₂ to HfO₂, which should shift nothing, yet its vacuum step lies 0.26 ± 0.05 V from that of the stack with no layer, for an unknown cause. So the zero of these shifts is unsure by about that much, and those from the blank were mostly more negative than the measured ones.", "threshold_shift_of_all_cells_V": {"mean": -0.406, "standard_error": 0.067, "cells": 128, "mean_from_the_stack_with_no_layer": -0.142}, "r2SCAN": {"vacuum_step_hafnia_less_silica_eV": -2.35, "slab_gap_eV": 4.026, "highest_filled_state_shares": {"O": 0.95, "Si": 0.02, "Hf": 0.0, "Sm": 0.02, "Zr": 0.0}, "lowest_empty_state_shares": {"O": 0.4, "Si": 0.0, "Hf": 0.59, "Sm": 0.0, "Zr": 0.0}, "threshold_shift_V": 0.85, "largest_force_left_eV_per_angstrom": 0.086, "dopants": {"Sm": {"effective_coordination_number": 5.69, "oxygen_bond_angstrom": 2.346, "share_of_its_oxygens_on_Si": 0.55, "share_of_its_oxygens_on_Hf": 0.59}, "Zr": {"effective_coordination_number": 3.93, "oxygen_bond_angstrom": 2.007, "share_of_its_oxygens_on_Si": 0.62, "share_of_its_oxygens_on_Hf": 0.0}}, "Si_O_Si_bridges": 37, "oxygens_on_one_Si": 22, "O_O_bonds": 0}, "structure_from_the_learned_potentials": {"cell_angstrom": [10.5, 10.5, 29.0], "elements": "O Si O O O O Si O O O Si O O O Si O O Si O Si O Si O O O Si O Si Si O Si Si O O O O Si O O O O O Si O O O O O Si Si Si Si O O O O O O O O Si O O Si Si Si O O Si O Si O O Hf O Hf Hf Hf Hf O Hf O Hf Hf O O Hf O Hf O Hf O Hf O O Hf O O O Hf O Hf O O O O O O O O O O Hf O O O O O O O O O O O Hf Hf Hf O Hf O O Hf O O O O Hf O Hf O Hf O O O O O O Sm Sm Sm O O Sm Zr O Sm O O Sm O O O Zr O O", "tags": "010100001001101001000101011101000010001111011110110101011011111010010011112211221221121212112222111112212221122121222111122212211112121112222121111111111111111111111", "positions_angstrom": [[2.121, 7.28, 5.059], [6.893, 8.647, 9.743], [10.264, 1.556, 7.794], [4.294, 10.496, 16.286], [2.691, 8.242, 7.548], [8.355, 8.876, 6.613], [4.831, 10.38, 5.942], [0.05, 10.174, 5.833], [6.902, 0.266, 13.307], [6.27, 8.581, 8.181], [0.687, 0.964, 6.57], [2.69, 8.301, 11.92], [1.426, 2.333, 9.661], [10.127, 7.461, 5.43], [10.044, 8.016, 16.511], [0.096, 8.623, 7.846], [5.405, 4.219, 6.208], [5.352, 6.017, 9.98], [1.073, 3.748, 7.398], [0.381, 2.865, 8.553], [3.674, 9.359, 5.364], [9.078, 2.708, 10.805], [3.021, 3.514, 5.535], [9.442, 9.766, 12.287], [0.8, 4.905, 5.075], [6.221, 4.369, 16.42], [6.428, 4.86, 13.466], [6.201, 9.429, 12.585], [0.868, 6.426, 5.642], [5.903, 4.862, 10.944], [1.425, 3.586, 5.823], [3.498, 0.993, 8.165], [4.831, 1.484, 5.468], [4.603, 10.494, 7.535], [6.174, 9.512, 10.954], [6.742, 6.724, 6.451], [9.913, 8.779, 6.383], [4.023, 2.496, 7.767], [3.174, 0.533, 9.669], [3.85, 6.423, 10.49], [4.633, 2.506, 13.645], [7.676, 3.203, 11.433], [6.857, 8.356, 6.695], [2.005, 1.085, 11.939], [1.472, 5.967, 11.878], [9.622, 3.466, 9.429], [8.47, 9.12, 9.848], [1.055, 6.288, 7.261], [2.388, 6.979, 11.017], [7.131, 4.628, 12.001], [1.317, 7.613, 8.151], [1.848, 2.66, 16.744], [0.813, 2.128, 5.42], [0.765, 1.44, 16.484], [2.126, 0.716, 7.312], [3.399, 7.609, 14.478], [0.522, 10.295, 10.178], [6.137, 9.443, 5.699], [8.852, 1.142, 10.513], [1.498, 7.352, 9.712], [3.225, 8.78, 13.375], [10.221, 3.008, 11.934], [4.68, 9.554, 13.158], [5.452, 5.758, 6.822], [9.466, 10.152, 10.701], [3.242, 7.932, 6.03], [4.287, 6.706, 6.215], [6.519, 7.134, 10.188], [4.372, 2.923, 6.224], [5.309, 5.519, 8.428], [1.744, 0.892, 10.401], [8.526, 5.536, 12.176], [9.723, 1.258, 14.352], [7.777, 5.99, 18.437], [2.542, 3.357, 21.92], [4.292, 4.771, 22.406], [4.31, 5.944, 18.614], [9.643, 3.406, 19.692], [4.292, 10.018, 22.42], [6.046, 5.883, 22.126], [6.065, 8.462, 19.839], [9.54, 3.353, 21.924], [0.792, 4.768, 22.406], [2.495, 8.384, 19.806], [4.193, 2.112, 20.068], [2.541, 0.631, 22.124], [9.481, 8.538, 19.814], [4.29, 8.644, 23.891], [0.807, 0.406, 18.336], [7.788, 3.396, 23.879], [8.669, 10.069, 14.1], [4.378, 4.626, 20.254], [9.542, 2.102, 23.508], [2.541, 8.605, 21.936], [4.288, 3.399, 23.877], [0.793, 10.017, 22.42], [2.921, 2.666, 15.559], [7.882, 7.192, 20.039], [0.842, 4.518, 20.217], [1.01, 5.732, 18.085], [6.192, 9.678, 18.255], [7.794, 4.769, 22.41], [0.791, 6.203, 23.937], [7.761, 9.748, 20.32], [4.292, 0.96, 23.936], [6.039, 3.359, 21.922], [6.039, 8.606, 21.936], [2.819, 7.166, 17.939], [7.742, 4.307, 20.147], [0.792, 0.959, 23.938], [0.794, 3.397, 23.877], [9.473, 10.148, 18.527], [2.542, 7.35, 23.515], [2.594, 2.006, 18.056], [7.797, 6.203, 23.94], [9.542, 0.626, 22.128], [6.044, 0.631, 22.126], [4.76, 4.814, 15.899], [0.706, 2.0, 19.699], [0.562, 9.255, 16.777], [0.713, 7.263, 19.513], [9.543, 5.881, 22.122], [9.54, 8.602, 21.935], [4.292, 6.204, 23.935], [5.88, 3.237, 19.857], [7.79, 10.016, 22.422], [6.042, 2.107, 23.507], [7.112, 8.293, 13.314], [2.49, 3.177, 19.819], [6.333, 1.765, 18.638], [6.801, 2.953, 15.925], [2.543, 2.107, 23.506], [4.334, 9.714, 20.274], [2.54, 5.883, 22.121], [9.174, 8.268, 15.145], [2.514, 9.811, 18.358], [7.722, 0.472, 17.974], [7.792, 0.958, 23.941], [9.543, 7.349, 23.515], [0.792, 8.644, 23.891], [6.044, 7.352, 23.517], [4.212, 7.238, 20.109], [7.787, 8.643, 23.893], [8.944, 2.271, 18.136], [7.703, 0.358, 15.994], [7.412, 5.51, 16.334], [0.797, 9.717, 20.266], [2.761, 8.844, 16.189], [1.442, 1.421, 13.857], [9.262, 2.894, 15.875], [9.002, 7.664, 17.782], [9.566, 5.011, 18.41], [5.623, 1.087, 14.972], [3.788, 4.04, 14.212], [2.266, 9.86, 14.175], [4.412, 0.536, 18.461], [9.586, 4.664, 14.508], [5.996, 4.465, 18.122], [7.923, 6.35, 14.186], [1.844, 3.822, 13.585], [0.82, 3.902, 16.877], [0.506, 6.712, 16.423], [0.17, 4.706, 12.802], [5.995, 7.029, 18.288], [2.722, 4.618, 18.367]]}, "structure_after_r2SCAN": {"cell_angstrom": [10.5, 10.5, 29.0], "elements": "O Si O O O O Si O O O Si O O O Si O O Si O Si O Si O O O Si O Si Si O Si Si O O O O Si O O O O O Si O O O O O Si Si Si Si O O O O O O O O Si O O Si Si Si O O Si O Si O O Hf O Hf Hf Hf Hf O Hf O Hf Hf O O Hf O Hf O Hf O Hf O O Hf O O O Hf O Hf O O O O O O O O O O Hf O O O O O O O O O O O Hf Hf Hf O Hf O O Hf O O O O Hf O Hf O Hf O O O O O O Sm Sm Sm O O Sm Zr O Sm O O Sm O O O Zr O O", "tags": "010100001001101001000101011101000010001111011110110101011011111010010011112211221221121212112222111112212221122121222111122212211112121112222121111111111111111111111", "positions_angstrom": [[2.121, 7.28, 5.059], [6.904, 8.645, 9.709], [10.264, 1.556, 7.794], [4.28, 10.454, 16.13], [2.691, 8.242, 7.548], [8.355, 8.876, 6.613], [4.831, 10.38, 5.942], [0.05, 10.174, 5.833], [6.964, 0.37, 13.13], [6.27, 8.581, 8.181], [0.687, 0.964, 6.57], [2.791, 8.411, 11.736], [1.437, 2.305, 9.639], [10.127, 7.461, 5.43], [10.056, 8.063, 16.397], [0.096, 8.623, 7.846], [5.405, 4.219, 6.208], [5.372, 6.005, 9.968], [1.073, 3.748, 7.398], [0.381, 2.865, 8.553], [3.674, 9.359, 5.364], [9.13, 2.672, 10.827], [3.021, 3.514, 5.535], [9.508, 9.722, 12.231], [0.8, 4.905, 5.075], [6.184, 4.399, 16.327], [6.389, 4.854, 13.361], [6.216, 9.55, 12.454], [0.868, 6.426, 5.642], [5.978, 4.793, 10.824], [1.425, 3.586, 5.823], [3.498, 0.993, 8.165], [4.831, 1.484, 5.468], [4.603, 10.494, 7.535], [6.175, 9.59, 10.837], [6.742, 6.724, 6.451], [9.913, 8.779, 6.383], [4.023, 2.496, 7.767], [3.204, 0.489, 9.647], [3.878, 6.36, 10.53], [4.528, 2.639, 13.404], [7.72, 3.118, 11.486], [6.857, 8.356, 6.695], [2.097, 1.031, 11.857], [1.512, 6.09, 11.919], [9.643, 3.469, 9.462], [8.49, 9.085, 9.827], [1.055, 6.288, 7.261], [2.441, 7.017, 10.981], [7.144, 4.573, 11.928], [1.317, 7.613, 8.151], [1.909, 2.718, 16.621], [0.813, 2.128, 5.42], [0.831, 1.497, 16.334], [2.126, 0.716, 7.312], [3.532, 7.625, 14.222], [0.561, 10.246, 10.114], [6.137, 9.443, 5.699], [8.92, 1.114, 10.5], [1.51, 7.313, 9.697], [3.283, 8.861, 13.205], [10.285, 2.989, 11.949], [4.704, 9.728, 13.05], [5.452, 5.758, 6.822], [9.514, 10.111, 10.647], [3.242, 7.932, 6.03], [4.287, 6.706, 6.215], [6.498, 7.157, 10.219], [4.372, 2.923, 6.224], [5.309, 5.519, 8.428], [1.77, 0.849, 10.338], [8.528, 5.499, 12.064], [9.694, 1.282, 14.239], [7.824, 5.986, 18.343], [2.569, 3.356, 21.805], [4.319, 4.77, 22.291], [4.336, 5.942, 18.526], [9.677, 3.417, 19.577], [4.318, 10.017, 22.304], [6.073, 5.882, 22.01], [6.102, 8.452, 19.724], [9.568, 3.352, 21.809], [0.818, 4.767, 22.291], [2.51, 8.389, 19.694], [4.216, 2.151, 19.965], [2.568, 0.63, 22.008], [9.521, 8.548, 19.704], [4.318, 8.643, 23.776], [0.82, 0.439, 18.182], [7.815, 3.395, 23.763], [8.666, 10.105, 13.995], [4.402, 4.645, 20.159], [9.57, 2.101, 23.393], [2.568, 8.604, 21.821], [4.315, 3.398, 23.762], [0.82, 10.016, 22.304], [3.035, 2.772, 15.488], [7.926, 7.203, 19.93], [0.872, 4.535, 20.107], [1.053, 5.75, 17.949], [6.264, 9.634, 18.119], [7.821, 4.768, 22.294], [0.818, 6.202, 23.822], [7.779, 9.758, 20.217], [4.319, 0.959, 23.821], [6.066, 3.358, 21.807], [6.066, 8.605, 21.821], [2.83, 7.15, 17.868], [7.77, 4.33, 20.027], [0.819, 0.958, 23.822], [0.822, 3.396, 23.761], [9.501, 10.169, 18.451], [2.569, 7.349, 23.4], [2.596, 2.037, 17.948], [7.824, 6.202, 23.824], [9.568, 0.625, 22.013], [6.071, 0.63, 22.01], [4.771, 4.956, 15.789], [0.732, 2.02, 19.592], [0.522, 9.339, 16.65], [0.724, 7.279, 19.393], [9.57, 5.88, 22.006], [9.567, 8.601, 21.819], [4.319, 6.203, 23.82], [5.904, 3.247, 19.756], [7.817, 10.015, 22.306], [6.069, 2.106, 23.391], [7.084, 8.402, 13.207], [2.507, 3.189, 19.707], [6.438, 1.756, 18.613], [6.7, 2.97, 15.813], [2.57, 2.106, 23.39], [4.367, 9.706, 20.162], [2.568, 5.882, 22.006], [9.181, 8.311, 15.043], [2.495, 9.811, 18.25], [7.762, 0.458, 17.852], [7.819, 0.956, 23.826], [9.57, 7.348, 23.4], [0.819, 8.643, 23.776], [6.071, 7.351, 23.402], [4.238, 7.246, 20.009], [7.814, 8.642, 23.777], [9.0, 2.265, 18.04], [7.723, 0.405, 15.883], [7.447, 5.459, 16.265], [0.824, 9.724, 20.17], [2.756, 8.767, 16.029], [1.442, 1.518, 13.75], [9.214, 2.937, 15.756], [9.032, 7.67, 17.66], [9.611, 5.02, 18.293], [5.523, 1.152, 14.753], [3.808, 4.192, 14.06], [2.268, 9.848, 14.034], [4.446, 0.548, 18.316], [9.641, 4.786, 14.413], [5.957, 4.435, 18.011], [7.897, 6.418, 14.091], [1.857, 3.936, 13.533], [0.864, 3.946, 16.767], [0.592, 6.807, 16.302], [0.19, 4.779, 12.711], [6.035, 7.0, 18.204], [2.754, 4.625, 18.26]]}, "notes_on_the_results": {"known_limit": "Where our DFT code holds a lanthanide's 4f shell in the core, it uses pslibrary's PAW files with an added f projector. That projector was set by agreement with VASP, so a repeat in VASP isn't wholly independent. "}, "run_times": ["melt and quench of 2 cells with the learned potential PET-MAD, 64 runs (165 atoms): 2,221 to 6,675 s each on 4 vCPUs (AMD EPYC, Intel Xeon).", "r²SCAN relaxation in our DFT code, 128 runs (165 atoms): 161 to 1,222 s each on 16 vCPUs (AMD EPYC, Intel Xeon).", "HSE06 single point in our DFT code, 4 runs (165 atoms): 526 to 1,057 s each on 16 vCPUs (AMD EPYC, Intel Xeon)."]}